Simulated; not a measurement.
{"formula": "K2AgMnBr6", "space_group": "P2_1/c", "property": "band gap", "method": {"name": "HSE06, without phonons or spin–orbit coupling", "program": "dft", "known_error": "In our tests HSE06 and r²SCAN disagreed on which magnets are half-metals, as on Co₂MnSi and Co₂FeSi, and we have no test of one spin's gap against measurement."}, "notes": ["HSE06 exaggerates a metal's splitting of the spins, and can make a half-metal of one that really has no such gap, or no moments.", "The calculation keeps the crystal's symmetry, so it could miss a gap that needs orbitals or charges to order, or atoms to pair.", "The remaining notes are on the crystal's structure and ground state.", "r²SCAN+U+rVV10 can choose the wrong magnetic order, or give one to a crystal that really has none."], "caution": "The crystal's structure or ground state is in some doubt; see the notes after the results.", "structure": {"cell": {"a": 7.191, "b": 7.574, "c": 12.693, "beta": 124.15}, "sites": [["K", "4e", 0.2239, 0.0756, 0.7503], ["Ag", "2a", 0, 0, 0], ["Mn", "2d", 0.5, 0, 0.5], ["Br", "4e", 0.1684, 0.1891, 0.4628], ["Br", "4e", 0.2706, 0.7016, 0.4649], ["Br", "4e", 0.3323, 0.4996, 0.7577]], "relaxed_in": "r²SCAN+U+rVV10 (U = 1.7 eV on Mn)", "starting_structure": "a calculated one from the Alexandria database"}, "values": {"band_gap_eV": 0.0, "gap_of_one_spin_eV": 4.37, "sizes_of_the_largest_moments_within_atomic_spheres_μB": {"Mn": 4.31, "Ag": 0.16}}, "ground_state": {"method": "r²SCAN+U+rVV10", "program": "dft", "energy_above_hull_meV_per_atom": 16, "band_gap_eV": 0.0, "magnetic_order": "ferromagnetic"}, "notes_on_the_results": {"notes": ["It is a half-metal in HSE06: the minority spin has a gap of 4.37 eV, with the Fermi level about 0.8 eV above the gap's lower edge.", "In r²SCAN+U+rVV10 it is a half-metal too.", "The remaining notes are on the crystal's structure and ground state.", "The crystal comes out as a metal with its U, which suits insulators: a U favours moments, and an order of charges or orbitals that would open a gap can be missed."]}, "run_times": {"this_property": ["HSE06 single point with band energies, 2 runs (20 atoms, 36 k-points, bands at 9 k-points, spin-polarised): 2.6 to 2.8 min each on 32 vCPUs (Intel Xeon).", "PBEsol+U single point, 2 runs (20 atoms, 4 k-points, spin-polarised): 14 to 24 s each on 4 vCPUs (Intel Xeon).", "PBEsol+U search for the lowest filling of the orbitals (20 atoms, 4 k-points, spin-polarised, light settings): 26 s on 4 vCPUs (Intel Xeon).", "Together these used 3.0 vCPU-hours."]}}